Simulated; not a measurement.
{"formula": "Ag2ZnSnS4", "space_group": "I-4", "property": "dielectric response", "method": {"name": "r²SCAN perturbation theory, at 0 K", "program": "dft"}, "notes": ["In our tests on crystals that have gaps under 1.5 eV and no Pb or Bi, the electronic permittivity was up to 40% off.", "The indices and the reflectance, at normal incidence, hold well below the gap and above the vibrations, and the polarisability is by Clausius and Mossotti's relation. A single permittivity is a mean over directions, and the single index and the reflectance follow from the mean electronic permittivity. The principal indices are listed lowest first, and the birefringence is their spread.", "Tensors have x along a and y in the plane of a and b, and a Born tensor is that of the atom at its site's listed position, with a row for each direction of the field. An element's sites are numbered in the structure's order.", "The listed frequencies are harmonic, at Γ and transverse, with each degenerate set given once. Stability away from Γ wasn't calculated.", "The static permittivity is for a cell that keeps its shape, so it leaves out any part from a piezoelectric strain.", "The values leave out spin–orbit coupling.", "The remaining notes are on the crystal's structure and ground state.", "r²SCAN puts Cu's and Ag's filled d levels too high, so such a compound's gap is typically 0.6 to 1.1 eV too narrow, and can close."], "caution": "Some of these results are doubtful; see the notes after them.", "structure": {"cell": {"a": 5.818, "c": 10.861}, "sites": [["Ag", "2a", 0, 0, 0], ["Ag", "2c", 0, 0.5, 0.25], ["Zn", "2b", 0, 0, 0.5], ["Sn", "2d", 0, 0.5, 0.75], ["S", "8g", 0.2238, 0.2448, 0.6213]], "relaxed_in": "r²SCAN", "starting_structure": "a calculated one from the Alexandria database"}, "values": {"static_permittivity": 9.62, "electronic_permittivity": 6.76, "ionic_permittivity": 2.85, "refractive_index": 2.6, "principal_refractive_indices": [2.587, 2.607, 2.607], "birefringence": 0.02, "reflectance_below_the_gap": 0.198, "electronic_polarisability_Å3_per_formula_unit": 28.9, "static_permittivity_tensor": [[9.5, 0, 0], [0, 9.5, 0], [0, 0, 9.85]], "electronic_permittivity_tensor": [[6.8, 0, 0], [0, 6.8, 0], [0, 0, 6.69]], "born_charges_e": [{"site": "Ag1", "mean": 1.09, "tensor": [[1.12, -0.08, 0], [0.08, 1.12, 0], [0, 0, 1.05]]}, {"site": "Ag2", "mean": 1.11, "tensor": [[1.2, 0.07, 0], [-0.07, 1.2, 0], [0, 0, 0.93]]}, {"site": "Zn", "mean": 2.13, "tensor": [[2.06, -0.31, 0], [0.31, 2.06, 0], [0, 0, 2.27]]}, {"site": "Sn", "mean": 3.2, "tensor": [[3.15, 0.04, 0], [-0.04, 3.15, 0], [0, 0, 3.3]]}, {"site": "S", "mean": -1.88, "tensor": [[-1.7, 0.22, 0.12], [0.09, -2.06, -0.69], [0.07, -0.62, -1.89]]}], "infrared_active_frequencies_cm-1": [32, 53, 57, 83, 133, 154, 195, 212, 272, 293, 339, 340], "permittivity_that_each_adds": [0.03, 0.01, 0.0, 0.07, 0.15, 0.08, 0.65, 0.48, 0.75, 0.05, 0.26, 0.32], "other_optical_frequencies_cm-1": [235, 270, 334], "highest_polar_longitudinal_frequency_cm-1": 362}, "ground_state": {"method": "r²SCAN", "program": "dft", "energy_above_hull_meV_per_atom": 0, "magnetic_order": "none"}, "notes_on_the_results": {"notes": ["The k-mesh may be coarse for the vibrations. It wasn't refined further, since a small error in their forces would change the static permittivity by under 4%.", "The least direct gap is only 0.96 eV in r²SCAN, whose gaps are usually too narrow, so the electronic permittivity and the figures that follow from it may be too large. In our tests r²SCAN's ε∞ was 7% above measurement in GaAs, but 29% in Cu₂O, whose band edge has d states.", "Of the 2.85 that the ions add to the mean permittivity, 0.75 comes from the vibration at 272 cm⁻¹ (kinetic energy 71% S and 22% Zn), 0.65 from that at 195 cm⁻¹ (82% S) and 0.48 from that at 212 cm⁻¹ (84% S and 12% Ag). The lowest vibration that adds 0.1 or more is at 133 cm⁻¹ (38% Zn, 28% Ag, 21% Sn and 13% S), and adds 0.15. The polar vibrations' mean frequency, weighted by what each adds and taken over inverse squares, is 207 cm⁻¹. That leaves out those under 83 cm⁻¹, which together add only 0.04.", "The lowest optical vibration's kinetic energy is 81% Ag and 13% S, and the highest one's 83% S and 16% Sn."], "on_the_method": {"known_error": "In our tests against measurements, in r²SCAN, electronic permittivities over 5, in transition metals' compounds, were typically 16% too high (12 crystals), and static ones under 20 in those compounds were 13% off (10, mostly measured at room temperature)."}}, "run_times": {"this_property": ["r²SCAN DFPT Γ-point phonons, permittivity and Born charges with their ground state (8 atoms, 128 k-points, 432-point k-mesh for the density and further k-points of its own for the field's response): 92 s on 16 vCPUs (AMD EPYC)."]}}